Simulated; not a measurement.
{"formula": "Tl2PuSnS4", "space_group": "P2/m", "property": "plasma frequency and Fermi velocity", "method": {"name": "r²SCAN+rVV10", "program": "The DFT code and BoltzTraP2 26.3.1", "known_error": "In our tests on 28 metals, its plasma frequencies missed the measured ones by 13% in the median and were mostly too high, most of all in the magnets Fe and FeSn, at 1.7 and 2.6 times the measured."}, "notes": ["BoltzTraP2 interpolated the bands from 398 irreducible k-points. The sums over the Fermi surface are at 300 K, without spin–orbit coupling. The plasma frequency is Drude's, unscreened. All electrons are taken to have one mean free path λ, which isn't calculated. Correlations that make electrons heavier are left out.", "In reality an actinide's 5f bands are much changed by spin–orbit coupling and by correlation, which are left out, so these figures are only a rough guide wherever those bands reach the Fermi level.", "These are the figures of the magnetic order that is given, and can change much with that order.", "The remaining notes are on the crystal's structure and ground state.", "A partly filled 5f shell has several states in r²SCAN, and a calculation can end in one that is up to 0.1 eV per atom above the lowest, with another gap and another ranking of the magnetic orders.", "r²SCAN puts the filled 5f levels of plutonium too high and the empty ones too low, which can close a gap.", "r²SCAN+rVV10 can give a metal moments that are too large, or that the real one lacks, and can choose the wrong order."], "caution": "Some of these results are doubtful; see the notes after them.", "values": {"plasma_frequency_eV": 0.47, "rms_fermi_velocity_1e5_m_per_s": 1.23, "resistivity_times_mean_free_path_1e-16_ohm_m2": 398, "lowest_plasma_frequency_eV": 0.38, "highest_plasma_frequency_eV": 0.52, "resistivity_times_mean_free_path_along_best_axis_1e-16_ohm_m2": 349, "resistivity_times_mean_free_path_along_worst_axis_1e-16_ohm_m2": 516}, "structure": {"cell": {"a": 7.138, "b": 4.053, "c": 7.618, "beta": 107.59}, "sites": [["Tl", "1a", 0, 0, 0], ["Tl", "1e", 0.5, 0.5, 0], ["Pu", "1f", 0, 0.5, 0.5], ["Sn", "1g", 0.5, 0, 0.5], ["S", "2m", 0.2264, 0, 0.6998], ["S", "2n", 0.2523, 0.5, 0.2978]], "relaxed_in": "r²SCAN+rVV10", "starting_structure": "a calculated one from the Alexandria database"}, "ground_state": {"method": "r²SCAN+rVV10", "program": "dft", "energy_above_hull_meV_per_atom": 44, "magnetic_order": "antiferromagnetic"}, "notes_on_the_results": {"notes": ["The plasma frequency is 0.52 eV at 2° from [101], 0.51 along b and 0.38 at 2° from [10−1], with a root mean square of 0.47. On their own k-mesh, these sums have 0.15 states per eV and atom at the Fermi level.", "The resistivity times λ is 349 × 10⁻¹⁶ Ω m² at 18° from [101], 365 along b and 516 at 14° from [10−1], with a harmonic mean of 398.", "In this method it has few carriers, whose number rests on a slight overlap of the bands, so these figures are only rough.", "The remaining notes are on the crystal's structure and ground state.", "The ground state's moments on plutonium are the spins alone, without the orbital moments that spin–orbit coupling brings. The real moments on plutonium, and their order, may be quite different, or they may vanish.", "Against the structure on which the magnetic orders were first compared, the lowest one's relaxation strains the crystal by up to 1.7% and shifts atoms by up to 0.06 Å.", "Spin–orbit coupling takes the ground state's density of states at the Fermi level from 0.23 to 0.28 per eV per atom."]}, "run_times": {"this_property": ["r²SCAN+rVV10 single point with band energies, 5 runs (16 atoms, 320 k-points, spin-polarised): from 2.6 min (bands at 55 k-points) to 5.7 min (bands at 398 k-points) on 16 vCPUs (Intel Xeon), summing to 19 min.", "BoltzTraP2, band interpolation and Boltzmann transport, 3 runs (16 atoms, 10 bands): from 3 s (55 irreducible k-points) to 3 s (398 irreducible k-points) on 4 vCPUs (AMD EPYC), summing to 9 s.", "Together these used 5.2 vCPU-hours."]}}